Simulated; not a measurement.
{"property": "XPS core-level shifts at a defect", "host": "wurtzite GaN", "formula": "GaN", "space_group": "P6_3mc", "defect": "B on a site of Ga next to Zn on a site of Ga", "symbol": "B_Ga–Zn_Ga(-1)", "charge": -1, "series": ["Core-level shifts of B in wurtzite GaN", "Core-level shifts of Zn in wurtzite GaN", "Core-level shifts of the host's atoms around a guest on a site of Ga next to Zn on a site of Ga in wurtzite GaN"], "method": "Every value is calculated by DFT, and not measured, in the plane-wave PAW program VASP 6.6.1. The cell has 156 sites, on a lattice from r²SCAN in our DFT code, with one mean-value k-point, a cutoff of 410 eV, a finer grid for the density than usual and the PAW files B_GW, Ga_d_GW, N and Zn. The start is the lowest state of this charge in an earlier search of many sites, shapes and spins, in r²SCAN and HSE06. Its relaxation is in the meta-GGA r²SCAN, as a closed shell. That state's bonds, charges and core levels are used to choose at most three atoms, within 5.5 Å of the defect. On that structure, r²SCAN, the screened hybrid HSE06 and the GGA PBEsol give each one's binding energy as the difference of two total energies (ΔSCF), without and with a whole core hole. Its electron leaves the cell, the valence electrons relax, and the atoms and the other core electrons are held. The hole has no spin, and there is no spin–orbit coupling. Such an energy holds a constant of the PAW file, so only its shift is given, from a reference in the same supercell. Our own code aligns each cell with the perfect one by its far atoms' core levels, and takes out the potential of a charged defect's images, as Kumagai and Oba's point charges (Phys. Rev. B 89, 195205) in the crystal's calculated static permittivity. Bader charges are from critic2, with the smooth valence density summed in the whole density's basins, so they can differ from all-electron ones. The warm-ups start from neutral atoms' density, which in a charged cell draws a harmless warning from VASP's mixer (BRMIX).", "definitions": "A positive shift is to a higher binding energy. It's that between two peaks of one sample, with one Fermi level, in the limit of few defects. A defect that moves the Fermi level also moves all the peaks together, which isn't counted. A charged defect's own potential is counted, with no screening by free carriers or by a nearby defect of the other sign. The initial-state part is from the Kohn–Sham core level in the ground state, and the screening part is the rest, which is negative where the electrons screen the hole better than at the reference. The final state is the one that an SCF with a closed shell reached, and there are no satellites, widths or intensities. Few atoms lie beside a dilute defect, so a shift doesn't show that its peak could be seen. A small v is a vacancy.", "lab_check": "This method missed its lab check, whose mark was a mean miss of 25%. On 36 shifts of a host's atom with one or two known bonds changed, r²SCAN's mean miss was 0.63 eV, or 56% of the measured shifts' mean size (59% in HSE06 and 52% in PBEsol). Of the 34 that were measured at 0.3 eV or more, it gave 33 the right sign and 1 almost no shift, but it gave the smaller shift of Si–H in silicon the wrong sign. All are lines of O, C, Si, Ge or As, so no metal's line was checked, and none was measured at a lone defect in a bulk crystal. They are of the same bond at a surface, at an interface or in a film, where its strain, screening and charge differ. Our shift was too large in 13 of the 14 where our defect was charged (mostly O–H), and too small in 15 of the 22 where it was neutral. On 6 shifts between two forms of a guest, mostly in heavily doped or implanted samples, r²SCAN's mean miss was 2.55 eV (89%), with every sign right. Most of that miss is from two shifts in SiO₂ between forms of opposite charge, which it made about 2.5 times too large.", "known_error": "In our tests in r²SCAN, a cell about twice as large moved 35 shifts at 16 charged defects by a mean 0.02 eV (1.5% of their mean size) and at most 0.08, and 12 shifts at 6 neutral ones by a mean 0.04 eV (6%) and at most 0.15, at a deep defect in silicon. A cutoff of 600 eV with harder PAW files for the light elements moved 20 shifts by a mean 0.01 eV (0.7%). Like atoms' core levels in the perfect cells differ by up to 0.04 eV, and mostly by under 0.01, so a shift of under 0.1 eV means little. Searching 61 defects again, with three times the random moves, found a lower state at 7 of their 183 stable charges (4%).", "notes": ["In our test on one pair of gas molecules, the frozen core of this PAW file for B made the B 1s shift 7% larger than all-electron ΔSCF's in PySCF."], "lines": [{"line": "B 1s", "atom": "B1", "which": "the defect's own B", "neighbours_in_r²SCAN": "4 N at 1.59 to 1.70 Å", "Bader_charge_in_r²SCAN_e": 2.17, "against": "the line of B_Ga(0) in the same crystal", "shift_eV": {"r²SCAN": -0.52, "HSE06": -0.52, "PBEsol": -0.51}, "agreement_between_methods": "The three methods agree on the sign. They span 0.01 eV, or 2% of their mean size.", "parts_in_r²SCAN_eV": {"initial_state": -0.53, "screening": 0.01}, "alignment_and_images_included_in_r²SCAN_eV": -0.36, "reference_sites_in_r²SCAN": [{"neighbours": "4 N at 1.66 to 1.68 Å", "Bader_charge_e": 2.17}]}, {"line": "Zn 2p", "atom": "Zn2", "which": "the defect's own Zn", "neighbours_in_r²SCAN": "4 N at 2.01 to 2.08 Å", "Bader_charge_in_r²SCAN_e": 1.09, "against": "the line of Zn_Ga(-1) in the same crystal", "shift_eV": {"r²SCAN": 0.15, "HSE06": 0.15, "PBEsol": 0.13}, "agreement_between_methods": "The three methods agree on the sign. They span 0.02 eV, or 14% of their mean size.", "parts_in_r²SCAN_eV": {"initial_state": 0.13, "screening": 0.02}, "alignment_and_images_included_in_r²SCAN_eV": -0.05, "reference_sites_in_r²SCAN": [{"neighbours": "4 N at 2.02 Å", "Bader_charge_e": 1.1}]}, {"line": "N 1s", "atom": "N3", "which": "the N whose bonds the defect changes most, or one of several such, which is on or near a site of its own, 1.6 Å from the nearest part of the defect", "neighbours_in_r²SCAN": "1 B at 1.59 Å, 2 Ga at 1.96 to 1.97 Å and 1 Zn at 2.08 Å", "Bader_charge_in_r²SCAN_e": -1.76, "against": "the line of N in the perfect crystal", "shift_eV": {"r²SCAN": -0.63, "HSE06": -0.66, "PBEsol": -0.61}, "agreement_between_methods": "The three methods agree on the sign. They span 0.05 eV, or 8% of their mean size.", "parts_in_r²SCAN_eV": {"initial_state": -0.67, "screening": 0.04}, "alignment_and_images_included_in_r²SCAN_eV": -0.42, "reference_sites_in_r²SCAN": [{"neighbours": "4 Ga at 1.95 Å", "Bader_charge_e": -1.61}]}], "structure_in_r²SCAN": {"shape": "One B lies on a 4-fold site of Ga, with 4 N at 1.59 to 1.70 Å. One Zn lies on a 4-fold site of Ga, with 4 N at 2.01 to 2.08 Å. Those two atoms are 3.11 Å apart.", "largest_force_eV_per_Å": 0.03, "triplet_above_the_closed_shell_at_this_structure_and_k_point_eV": 3.03, "nearest_and_most_shifted_atoms": {"columns": "atom, x, y and z (Å from the defect's middle), Bader charge (e), and initial-state shift (eV; B 1s, Ga 2p, N 1s and Zn 2p) from its own site in the perfect crystal, or for one of the defect's own atoms from its reference", "rows": ["B1 -0.789 -1.340 -0.010 +2.17 -0.53", "Zn2 0.790 1.340 0.010 +1.09 +0.13", "N3 -0.826 0.158 -0.555 -1.76 -0.67", "N4 -2.143 -2.168 -0.542 -1.72 -0.15", "N5 0.587 -2.142 -0.547 -1.72 -0.16", "N6 -0.774 -1.354 1.688 -1.71 -0.21", "N7 2.472 0.462 -0.655 -1.61 -0.92", "N8 0.827 1.407 2.030 -1.61 -0.88", "N9 0.813 3.273 -0.649 -1.60 -0.79", "Ga10 -0.763 0.421 -2.502 +1.60 -0.36", "Ga11 -2.311 1.308 0.009 +1.60 -0.36", "Ga12 2.330 -1.317 0.004 +1.60 -0.41", "Ga13 -0.752 0.456 2.523 +1.60 -0.42", "Ga14 -2.311 -2.247 -2.528 +1.60 -0.20", "Ga15 -3.869 -1.342 0.009 +1.60 -0.19", "Ga16 -2.320 -2.251 2.528 +1.60 -0.22", "Ga17 2.417 0.486 -2.564 +1.61 -0.49", "Ga18 2.408 0.497 2.594 +1.61 -0.48", "Ga19 3.997 1.395 0.003 +1.61 -0.49", "N20 -0.769 -1.360 -3.265 -1.61 -0.47"]}, "references": {"B_Ga(0)": "One B lies on a 4-fold site of Ga, with 4 N at 1.66 to 1.68 Å.", "Zn_Ga(-1)": "One Zn lies on a 4-fold site of Ga, with 4 N at 2.02 Å."}, "primitive_cell_Å": ["3.1839 0.0000 0.0000", "-1.5920 2.7574 0.0000", "0.0000 0.0000 5.1846"], "supercell_matrix": [[3, -1, 1], [-2, -3, 2], [1, -2, -2]], "nearest_image_Å": 12.6}, "run_times": ["r²SCAN relaxation in VASP, with core levels and a triplet's single point, 3 runs (156 atoms): 614 to 846 s each on 16 vCPUs (AMD EPYC).", "r²SCAN relaxation of the perfect cell in VASP, with core levels (156 atoms): 701 s on 16 vCPUs (AMD EPYC).", "r²SCAN single point in VASP, and its Bader charges in critic2, 4 runs (156 atoms): 518 to 745 s each on 16 vCPUs (AMD EPYC, Intel Xeon).", "r²SCAN single points without a core hole and with each, in VASP, from a semilocal warm-up, 4 runs (156 atoms): 958 to 1,275 s each on 16 vCPUs (AMD EPYC).", "HSE06 single point without a core hole, in VASP, from a semilocal warm-up, 4 runs (156 atoms): 2,467 to 3,015 s each on 16 vCPUs (AMD EPYC).", "HSE06 single point with a core hole, in VASP, from a semilocal warm-up, 6 runs (156 atoms): 1,786 to 2,748 s each on 16 vCPUs (AMD EPYC, Intel Xeon).", "PBEsol single points without a core hole and with each, in VASP, from a semilocal warm-up, 4 runs (156 atoms): 486 to 1,539 s each on 16 vCPUs (AMD EPYC).", "PBEsol single point without a core hole, in VASP, from a semilocal warm-up (156 atoms): 181 s on 16 vCPUs (Intel Xeon)."]}